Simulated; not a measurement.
{"formula": "ScAl3N4", "space_group": "Cm", "property": "shifts of the vibrations at Γ with pressure", "method": {"name": "harmonic modes at Γ, from force constants by perturbation theory in r²SCAN, in cells with 2% less and more volume, with the shape and atoms relaxed", "program": "The DFT code, with our own scripts for the modes and their slopes", "known_error": "In our tests on 14 insulators without moments, half of 62 measured slopes, all under 10 cm⁻¹ per GPa, were met within 0.4, and nine in ten within 1.1."}, "notes": ["A Grüneisen parameter is −d ln ν/d ln V, and a slope is that times the frequency over the bulk modulus, both at zero pressure and 0 K.", "Polar modes are taken at their transverse frequencies.", "In our tests, two codes' Grüneisen parameters differed by up to 0.15 for lines above 170 cm⁻¹, and mostly by up to 0.4 for those from 90 to 150, and none under 90 was compared.", "The cell's angles change too, so the axes' changes needn't add up to the volume's.", "The remaining notes are on the crystal's structure and ground state.", "The gap in r²SCAN is typically 20 to 30% too narrow, by our tests."], "structure": {"cell": {"a": 11.564, "b": 3.205, "c": 5.596, "beta": 118.94}, "sites": [["Sc", "2a", 0, 0, 0], ["Al", "2a", 0.2402, 0, 0.8994], ["Al", "2a", 0.4946, 0, 0.4882], ["Al", "2a", 0.7479, 0, 0.4151], ["N", "2a", 0.052, 0, 0.6956], ["N", "2a", 0.3007, 0, 0.2941], ["N", "2a", 0.5628, 0, 0.2479], ["N", "2a", 0.7946, 0, 0.7943]], "relaxed_in": "r²SCAN", "starting_structure": "an ordered model of a disordered alloy, made by putting other elements into a structure from the Materials Project or the Crystallography Open Database and relaxing it with the learned potential PET-OMat"}, "values": {"highest_mode_slope_cm-1_per_GPa": 4.8, "highest_mode_gruneisen_parameter": 1.19, "least_gruneisen_parameter_of_modes_from_50_cm-1": -0.54, "modes": [{"frequency_cm-1": 202, "symmetry": "A″", "allowed_in": "Raman and infrared", "gruneisen_parameter": -0.1, "slope_cm-1_per_GPa": -0.1, "kinetic_energy_and_motion": "Sc 47%, Al 27%, N 26%"}, {"frequency_cm-1": 208, "symmetry": "A′", "allowed_in": "Raman and infrared", "gruneisen_parameter": -0.54, "slope_cm-1_per_GPa": -0.6, "kinetic_energy_and_motion": "Sc 40%, Al 39%, N 21%"}, {"frequency_cm-1": 219, "symmetry": "A′", "allowed_in": "Raman and infrared", "gruneisen_parameter": 0.1, "slope_cm-1_per_GPa": 0.1, "kinetic_energy_and_motion": "Al 44%, Sc 32%, N 25%"}, {"frequency_cm-1": 270, "symmetry": "A′", "allowed_in": "Raman and infrared", "gruneisen_parameter": -0.24, "slope_cm-1_per_GPa": -0.3, "kinetic_energy_and_motion": "Al 71%, N 29%"}, {"frequency_cm-1": 272, "symmetry": "A″", "allowed_in": "Raman and infrared", "gruneisen_parameter": 0.11, "slope_cm-1_per_GPa": 0.2, "kinetic_energy_and_motion": "Al 70%, N 25%"}, {"frequency_cm-1": 300, "symmetry": "A″", "allowed_in": "Raman and infrared", "gruneisen_parameter": 0.24, "slope_cm-1_per_GPa": 0.4, "kinetic_energy_and_motion": "Al 76%, N 21%"}, {"frequency_cm-1": 482, "symmetry": "A′", "allowed_in": "Raman and infrared", "gruneisen_parameter": 1.29, "slope_cm-1_per_GPa": 3.4, "kinetic_energy_and_motion": "Al 62%, Sc 21%, N 17%"}, {"frequency_cm-1": 498, "symmetry": "A′", "allowed_in": "Raman and infrared", "gruneisen_parameter": 1.45, "slope_cm-1_per_GPa": 3.9, "kinetic_energy_and_motion": "Al 77%, N 18%"}, {"frequency_cm-1": 528, "symmetry": "A′", "allowed_in": "Raman and infrared", "gruneisen_parameter": 1.19, "slope_cm-1_per_GPa": 3.4, "kinetic_energy_and_motion": "Al 52%, Sc 29%, N 19%"}, {"frequency_cm-1": 574, "symmetry": "A′", "allowed_in": "Raman and infrared", "gruneisen_parameter": 1.0, "slope_cm-1_per_GPa": 3.1, "kinetic_energy_and_motion": "N 50%, Al 49%; stretches Al–N"}, {"frequency_cm-1": 575, "symmetry": "A″", "allowed_in": "Raman and infrared", "gruneisen_parameter": 1.76, "slope_cm-1_per_GPa": 5.5, "kinetic_energy_and_motion": "N 78%, Al 22%; stretches Al–N"}, {"frequency_cm-1": 582, "symmetry": "A′", "allowed_in": "Raman and infrared", "gruneisen_parameter": 1.67, "slope_cm-1_per_GPa": 5.2, "kinetic_energy_and_motion": "N 67%, Al 32%; stretches Al–N"}, {"frequency_cm-1": 602, "symmetry": "A″", "allowed_in": "Raman and infrared", "gruneisen_parameter": 1.71, "slope_cm-1_per_GPa": 5.5, "kinetic_energy_and_motion": "N 70%, Al 28%; stretches Al–N"}, {"frequency_cm-1": 603, "symmetry": "A′", "allowed_in": "Raman and infrared", "gruneisen_parameter": 1.19, "slope_cm-1_per_GPa": 3.9, "kinetic_energy_and_motion": "N 65%, Al 24%"}, {"frequency_cm-1": 633, "symmetry": "A′", "allowed_in": "Raman and infrared", "gruneisen_parameter": 1.11, "slope_cm-1_per_GPa": 3.8, "kinetic_energy_and_motion": "N 68%, Al 27%; stretches Al–N"}, {"frequency_cm-1": 635, "symmetry": "A″", "allowed_in": "Raman and infrared", "gruneisen_parameter": 1.38, "slope_cm-1_per_GPa": 4.7, "kinetic_energy_and_motion": "N 79%, Sc 17%"}, {"frequency_cm-1": 641, "symmetry": "A″", "allowed_in": "Raman and infrared", "gruneisen_parameter": 1.78, "slope_cm-1_per_GPa": 6.2, "kinetic_energy_and_motion": "N 71%, Al 28%; stretches Al–N"}, {"frequency_cm-1": 643, "symmetry": "A′", "allowed_in": "Raman and infrared", "gruneisen_parameter": 1.4, "slope_cm-1_per_GPa": 4.8, "kinetic_energy_and_motion": "N 78%, Al 18%; stretches Al–N"}, {"frequency_cm-1": 682, "symmetry": "A′", "allowed_in": "Raman and infrared", "gruneisen_parameter": 1.11, "slope_cm-1_per_GPa": 4.1, "kinetic_energy_and_motion": "N 93%; stretches Al–N"}, {"frequency_cm-1": 705, "symmetry": "A′", "allowed_in": "Raman and infrared", "gruneisen_parameter": 1.17, "slope_cm-1_per_GPa": 4.4, "kinetic_energy_and_motion": "N 94%; stretches Al–N"}, {"frequency_cm-1": 751, "symmetry": "A′", "allowed_in": "Raman and infrared", "gruneisen_parameter": 1.19, "slope_cm-1_per_GPa": 4.8, "kinetic_energy_and_motion": "N 95%"}], "bulk_modulus_GPa": 186, "percent_change_of_axes_for_1_percent_of_volume": {"a": 0.4, "b": 0.29, "c": 0.25}}, "ground_state": {"method": "r²SCAN", "program": "dft", "energy_above_hull_meV_per_atom": 157, "magnetic_order": "none"}, "notes_on_the_results": {"notes": ["A separate calculation of its harmonic spectrum, by frozen waves, found no imaginary mode at its own wavevectors."]}, "run_times": {"this_property": ["r²SCAN relaxation in a fixed cell, 9 runs (8 atoms, 480 k-points): from 7 s (1 step) to 15 s (4 steps) on 16 vCPUs (AMD EPYC), summing to 95 s.", "r²SCAN DFPT Γ-point phonons with their ground state, 3 runs (8 atoms, 96 k-points): 8 to 13 s each on 16 vCPUs (AMD EPYC), summing to 32 s.", "Together these used 34 vCPU-minutes."]}}